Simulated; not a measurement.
{"formula": "KCuFeS2", "space_group": "I-4m2", "property": "orbital make-up of the electronic states", "method": {"name": "r²SCAN, with Löwdin's projections of the states", "program": "our DFT code", "known_error": "In our tests on 61 crystals, our DFT code and VASP agreed within 0.05 eV on a centre and 1 point on a share nine times in ten, but another choice of orbitals often changes a share by 10 to 60% of itself, and typically moves a centre by 0.1 eV, or by 0.3 for an early metal's d and 0.7 for a metal's p."}, "notes": ["Our DFT code projects the states on free atoms' orbitals, made orthogonal by Löwdin's method, and our own script averages over energy, so counts and shares are approximate.", "A shell's centre is the mean energy of the middle 80% of its filled states, over all its element's atoms, and its marks are the means around their 10% and 90% points. Its count includes its share of the bonds, so a formally empty shell has one too.", "Energies are from the valence-band top, and states are counted down to −12 eV, or −17 for K 3p and S 3p. A shell may have gaps between its marks, so its centre is a mean and needn't be a level. Weight in a distant band can pull a mark far out, and the centre too.", "The shares of the highest filled and the lowest empty state are means over any states that are degenerate with them. Those within 0.3 eV can differ, since a flatter band nearby can outweigh that state.", "The rest of the states lies in shells that aren't named, such as most elements' outer s, or in no orbital, as between the atoms. Most metals' empty p shells aren't projected on, so their neighbours' counts and shares take in part of that weight.", "The remaining notes are on the crystal's structure and ground state.", "r²SCAN's large moments can open a gap in a chalcogenide or pnictide of Fe, Co or Ni that is really a metal, as FeSe is, though a real gap may also be over twice as wide.", "r²SCAN can choose the wrong magnetic order, or give one to a crystal that really has none."], "caution": "The crystal's structure or ground state is in some doubt; see the notes after the results.", "values": {"filled_shells": {"K 3p": {"electrons_per_atom": 6.0, "centre_eV": -15.27, "lower_mark_eV": -15.5, "upper_mark_eV": -15.0}, "Cu 3d": {"electrons_per_atom": 9.7, "centre_eV": -3.09, "lower_mark_eV": -5.0, "upper_mark_eV": -1.7}, "Fe 3d": {"electrons_per_atom": 6.5, "centre_eV": -3.31, "lower_mark_eV": -5.6, "upper_mark_eV": -0.7}, "S 3p": {"electrons_per_atom": 5.1, "centre_eV": -4.53, "lower_mark_eV": -6.3, "upper_mark_eV": -1.6}}, "shares_within_0.3_eV_of_the_valence_band_top_percent": {"Fe 3d": 74, "S 3p": 16, "Cu 3d": 5, "the rest": 5}, "shares_within_0.3_eV_of_the_conduction_band_bottom_percent": {"Fe 3d": 72, "S 3p": 13, "Cu 3d": 4, "the rest": 11}, "shares_of_the_highest_filled_state_percent": {"Fe 3d": 73, "S 3p": 19, "Cu 3d": 6, "the rest": 2}, "shares_of_the_lowest_empty_state_percent": {"Fe 3d": 69, "S 3p": 10, "the rest": 20}}, "structure": {"cell": {"a": 3.897, "c": 13.057}, "sites": [["K", "2a", 0, 0, 0], ["Cu", "2c", 0, 0.5, 0.25], ["Fe", "2d", 0, 0.5, 0.75], ["S", "4e", 0, 0, 0.3514]], "relaxed_in": "r²SCAN", "starting_structure": "a calculated one from the Alexandria database"}, "ground_state": {"method": "r²SCAN", "program": "our DFT code", "energy_above_hull_meV_per_atom": 50, "magnetic_order": "antiferromagnetic"}, "notes_on_the_results": {"notes": ["The highest energy at which K 3p holds most of the states is −15.12 eV, with no empty range between that and the next filled states.", "The remaining notes are on the crystal's structure and ground state.", "In its magnetic order, a distortion strains the crystal by up to 0.3%, which is averaged out in the structure that is given."]}, "run_times": {"this_property": ["Our DFT code, r²SCAN single point with density of states (10 atoms, 6×6×6 k-mesh, 1,210-point k-mesh for the density of states, spin-polarised): 2.2 min on 16 vCPUs (Intel Xeon)."]}}